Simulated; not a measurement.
{"subject": "Segregation of Cl in place of Al to the Σ3 (112)[1-10] symmetric tilt boundary of RuAl (CsCl type)", "series": ["Guests in place of Al at the Σ3 (112)[1-10] symmetric tilt boundary of RuAl (CsCl type), in which the guest changes", "Cl in place of Al at the grain boundaries of RuAl (CsCl type), in which the boundary changes"], "method": "Plane-wave PAW r²SCAN, at a cutoff of 450 eV, with no spin–orbit coupling, zero-point energy or entropy. The periodic cell has 176 sites and one guest for every 0.87 nm² of the boundary, 9.9 Å from its images. Its size is fixed, and its second boundary, whose atoms are held, is 13.5 Å away. The learned potential PET-MAD proposed forms at the boundary from 30 starts. r²SCAN relaxed 3 of those forms, mostly the likeliest to be lowest. The perfect crystal, in a cell of 128 sites, was searched likewise. Throughout, the perfect crystal included, the guest replaces one Al atom. It may prefer another sort of site, which isn't compared here. A guest beside a vacancy wasn't tried, and a large one may lie lower there. Relaxations ran to 0.015 eV/Å, looser than the program's default, on 4 k-points with a Gaussian smearing of 0.25 eV. Each energy is a single point on 24 k-points, at a smearing of 0.15 eV, with a search for lower electronic states, extrapolated to no smearing. In those the program solves a few k-points and interpolates to the rest, which isn't its default, and the search's trials take a coarser mesh. The other cells' meshes are about as dense. The other methods are such single points on r²SCAN's lowest structures, scaled to their own volume of RuAl: PBEsol (390 eV, lengths × 0.9975) and RPBE (390 eV, lengths × 1.0131). Neighbours are an element's atoms up to 1.25 times as far as its nearest. A segregation energy is a form's energy less that of the guest's lowest form in the perfect crystal, so a negative one means that the boundary binds it. Whether the guest would dissolve or precipitate isn't tested.", "known_errors": "In our tests on 6 cases in conducting compounds, twice the area moved the lowest segregation energy by 0.03 eV on average (3% of the mean size, and at most 0.05 eV), and the change in the work of separation by 0.02 eV on average (2% of the mean size, and at most 0.03 eV). Harder searches on other potentials found a form over 0.05 eV lower, in the bulk or at the boundary, in 1 of 20 random cases, and on the faces in 1 of 20. The wider cells were of NiAl, RuAl and TiN, the searches were in those, ZrN and TaN, and neither had a silicide or an antisite.", "lab_check": "Too few measurements could be compared to pass or fail our segregation energies in conducting compounds. Against the only one, a loosely measured free energy in NiAl, r²SCAN bound the guest too strongly, by 438% of the measured size.", "clean_boundary": {"method": "r²SCAN", "crystal": "CsCl type", "sigma": 3, "disorientation_deg": 60.0, "energy_J_m2": 0.633, "excess_volume_A": 0.14, "work_of_separation_J_m2": 4.86, "roomiest_hole_radius_A": 1.87, "roomiest_hole_radius_in_the_bulk_A": 1.67, "repeat_in_coincidence_cells": 1, "found_by": "A search of 1,492 trials on interatomic potentials, ranked by the learned PET-MAD, varied the grains' slide, the boundary's number of atoms and its repeat, at the crystal's composition. r²SCAN relaxed the lowest candidates, and this is the lowest of those that ended soundly, or the simplest that ties with it."}, "doubts": ["Some of these results are doubtful; see the notes after them."], "in_the_perfect_crystal": [{"form": "in place of Al", "r²SCAN": {"site_without_the_guest": {"neighbours": "8 Ru at a mean 2.58 Å and 6 Al at a mean 2.98 Å", "Voronoi_volume_A3": 13.3}, "guest_to_neighbours_A": {"Ru": [2.41, 2.42, 2.42, 2.42, 2.57, 2.59, 2.59, 2.61], "Al": [3.09, 3.1, 3.1, 3.11, 3.11, 3.11]}, "guest_Voronoi_volume_A3": 12.6, "largest_move_of_the_host_A": 0.17, "guest_Bader_charge_e": -0.54}}], "at_the_boundary": [{"form": "in place of Al, 1.4 Å from the plane", "such_places_per_nm2": 9.18, "r²SCAN": {"site_without_the_guest": {"neighbours": "7 Ru at a mean 2.59 Å and 6 Al at a mean 2.92 Å", "Voronoi_volume_A3": 13.7}, "guest_to_neighbours_A": {"Ru": [2.32, 2.33, 2.33, 2.38, 2.77], "Al": [2.81, 2.95, 3.09, 3.09, 3.09, 3.09]}, "guest_Voronoi_volume_A3": 13.5, "largest_move_of_the_host_A": 0.16, "guest_Bader_charge_e": -0.57, "segregation_energy_eV": -0.87}}, {"form": "in place of Al, on the plane (the roomiest site)", "such_places_per_nm2": 4.59, "r²SCAN": {"site_without_the_guest": {"neighbours": "8 Ru at a mean 2.61 Å and 6 Al at a mean 3.04 Å", "Voronoi_volume_A3": 13.8}, "guest_off_that_site_A": 0.53, "guest_to_neighbours_A": {"Ru": [2.29, 2.31, 2.36, 2.37, 2.78, 2.78], "Al": [2.75, 3.12, 3.12, 3.31, 3.39, 3.39]}, "guest_Voronoi_volume_A3": 13.8, "largest_move_of_the_host_A": 0.14, "guest_Bader_charge_e": -0.54, "segregation_energy_eV": -0.07}}, {"form": "in place of Al, 2.5 Å from the plane (the tightest site)", "such_places_per_nm2": 9.18, "r²SCAN": {"site_without_the_guest": {"neighbours": "8 Ru at a mean 2.59 Å and 6 Al at a mean 3.00 Å", "Voronoi_volume_A3": 13.4}, "guest_off_that_site_A": 0.37, "guest_to_neighbours_A": {"Ru": [2.29, 2.3, 2.34, 2.39, 2.66, 2.84], "Al": [2.79, 3.01, 3.09, 3.1, 3.25, 3.36]}, "guest_Voronoi_volume_A3": 13.2, "largest_move_of_the_host_A": 0.14, "guest_Bader_charge_e": -0.53, "segregation_energy_eV": -0.04}}], "lowest_form": {"segregation_energy_eV": {"r²SCAN": -0.87, "PBEsol": -0.85, "RPBE": -0.93}, "agreement": "The methods agree on the sign. In r²SCAN, PBEsol and RPBE the boundary binds the guest. They span 0.08 eV, or 9% of the largest."}, "cohesion": {"method": "The cell is parted at the weakest cut that was found for the clean boundary (others may be as weak) by 13 Å of vacuum, with a dipole correction, and relaxed. The change in the work of separation is the guest's energy on the faces less that in its lowest form at the boundary (Rice and Wang's measure), so a positive one strengthens it and a negative one embrittles it. This is ideal brittle parting, with no plasticity, and it matters only as far as the guest gathers there. r²SCAN relaxed 3 of the potential's forms on the faces.", "lab_check": "Too few measurements could be compared to pass or fail our changes to cohesion in conducting compounds. r²SCAN had the right sign for 0 of 2 guests that mechanical tests find to strengthen NiAl's boundaries, or for 2 of 2 with the guest left where the cut finds it. No other compound was checked.", "doubts": ["Some of these results are doubtful; see the notes after them."], "with_the_guest_in_its_lowest_form_on_or_just_under_either_face": {"form": "1.3 Å beyond the outermost plane of a face that ends in Al and Ru, with one Al site left empty 3.0 Å away", "r²SCAN": {"site_without_the_guest": {"neighbours": "5 Ru at a mean 2.56 Å and 3 Al at a mean 2.90 Å"}, "guest_off_that_site_A": 3.0, "guest_to_neighbours_A": {"Ru": [2.45, 2.47, 2.68], "Al": [3.06, 3.4]}, "largest_move_of_the_host_A": 0.24, "guest_Bader_charge_e": -0.54, "change_in_work_function_eV": 0.03, "segregation_energy_eV": -4.57}, "change_in_work_of_separation_eV_per_guest": {"r²SCAN": -3.71, "PBEsol": -2.99, "RPBE": -3.44}, "at_this_coverage": {"r²SCAN": {"J_m2": -0.68, "percent_of_the_clean_work": -14.0}}, "agreement": "The methods agree on the sign. In r²SCAN, PBEsol and RPBE it lowers the work of separation of the boundary. They span 0.72 eV, or 19% of the largest."}, "with_the_guest_left_where_that_cut_finds_it": "the same form", "notes_on_the_results": {"doubts": ["In r²SCAN, on the faces, the cell without the guest is magnetic, which may be an artefact."]}}, "structure": {"about": "The lowest form at the boundary, relaxed in r²SCAN, in Å, from the guest outwards. The boundary is normal to z.", "cell": [[8.437, 5.167, 0.0], [-8.437, 5.167, 0.0], [0.0, 0.0, 27.069]], "atoms": "Cl 0.00 0.00 0.00; Ru 0.00 -1.04 -2.08; Ru 2.07 0.65 -0.85; Ru -2.07 0.65 -0.85; Ru 0.00 2.37 0.25; Ru 0.00 -2.76 0.28; Al 0.00 1.59 -2.32; Ru 2.15 -1.17 1.58; Ru -2.16 -1.17 1.58; Al 0.00 -0.19 2.94; Al 2.18 1.46 1.63; Al -2.19 1.46 1.63; Al 2.17 -1.97 -0.97; Al -2.17 -1.97 -0.97; Ru 0.00 2.38 2.80; Ru 0.00 -2.71 2.80; Al 2.10 -0.20 -3.37; Al -2.10 -0.20 -3.37; Al -2.11 3.26 -0.97; Al 2.11 3.26 -0.97; Al 4.23 -0.22 0.19; Al -4.23 -0.22 0.19; Al 0.00 -3.65 -2.20; Al 2.11 -3.75 1.54; Al -2.11 -3.75 1.54; Ru -2.12 0.68 4.03; Ru 2.12 0.68 4.03; Ru 0.00 4.11 -2.18; Ru 2.13 2.38 -3.39; Ru -2.13 2.38 -3.39; Ru 0.00 0.63 -4.63; Ru 4.20 2.37 0.28; Ru -4.20 2.37 0.28; Ru 2.09 -2.78 -3.39; Ru -2.10 -2.78 -3.39; Ru 4.22 -1.06 -2.19; Ru -4.22 -1.06 -2.19; Al 2.10 -1.89 4.10; Al -2.10 -1.89 4.10; Al 4.22 1.50 -2.20; Al -4.22 1.50 -2.20; Al 0.00 4.99 0.20; Al 0.00 -1.94 -4.61; Al -4.23 -0.18 2.92; Al 4.23 -0.18 2.92; Ru 0.00 -1.07 5.31; Al 0.00 1.51 5.29; Al 2.11 3.27 4.07; Al -2.11 3.27 4.07; Al 0.00 3.23 -4.62; Ru 4.25 2.43 2.83; Ru -4.25 2.43 2.83; Al 0.00 4.97 2.91; Ru 2.11 -1.06 -5.82; Ru -2.11 -1.06 -5.82; Ru 4.22 0.64 -4.62; Ru -4.22 0.64 -4.62; Al 2.11 1.53 -5.82; Al -2.11 1.53 -5.82; Ru 6.33 0.67 -0.91; Ru -6.33 0.67 -0.91; Al 0.00 -3.66 5.30; Ru 0.00 -4.53 -4.62; Al 4.21 -1.94 -4.62; Al -4.21 -1.94 -4.62; Ru 6.35 -1.14 1.55; Ru -6.35 -1.14 1.55; Ru 0.00 4.09 5.29; Al 2.11 -0.19 6.49; Al -2.12 -0.19 6.49; Ru 4.22 -1.07 5.30; Ru -4.23 -1.07 5.30; Al -4.22 1.50 5.30; Al 4.22 1.50 5.30; Al 0.00 -0.23 -7.07; Al 6.33 -0.19 -3.38; Al -6.33 -0.19 -3.38; Al 2.11 -3.64 -5.81; Al -2.11 -3.64 -5.81; Ru -2.11 2.38 6.49; Ru 2.11 2.38 6.49; Ru -2.11 -2.79 6.49; Ru 2.11 -2.79 6.50; Ru 0.00 2.37 -7.05; Ru -6.34 0.70 4.01; Ru 6.34 0.70 4.01; Ru 0.00 -2.80 -7.05; Ru 0.00 0.64 7.72; Al 0.00 -1.95 7.74; Al 4.22 -0.22 -7.06; Al -4.22 -0.22 -7.06; Al 0.00 3.22 7.72; Ru 2.11 0.66 -8.25; Ru -2.11 0.66 -8.25; Ru 4.22 2.37 -7.05; Ru -4.22 2.37 -7.05; Al 0.00 4.94 -7.06; Ru 6.32 -1.06 -5.82; Ru -6.33 -1.06 -5.82; Al 2.11 -1.92 -8.24; Al -2.11 -1.92 -8.24; Ru 4.22 0.64 7.72; Ru -4.22 0.64 7.72; Ru 0.00 -4.53 7.72; Al -4.22 -1.95 7.73; Al 4.22 -1.95 7.73; Al 6.33 -0.19 6.47; Al -6.34 -0.19 6.47; Al 2.11 3.25 -8.24; Al -2.11 3.25 -8.24; Ru -2.11 -1.06 8.93; Ru 2.11 -1.06 8.93; Al 2.11 1.53 8.92; Al -2.11 1.53 8.92; Al 0.00 1.47 -9.46; Ru 0.00 -1.12 -9.53; Al 2.11 -3.64 8.92; Al -2.11 -3.64 8.92; Al 0.00 -3.69 -9.46; Al 0.00 -0.22 10.17; Ru 0.00 4.05 -9.53; Ru 6.33 0.66 -8.24; Ru -6.33 0.66 -8.24; Ru 0.00 2.37 10.16; Al 4.22 1.47 -9.47; Al -4.22 1.47 -9.47; Ru 4.22 -1.12 -9.53; Ru -4.22 -1.12 -9.53; Ru 0.00 -2.80 10.16; Al 2.11 -0.22 -10.62; Al -2.11 -0.22 -10.62; Ru 6.33 -1.06 8.92; Ru -6.33 -1.06 8.92; Al 4.22 -0.22 10.17; Al -4.22 -0.22 10.17; Ru 2.11 2.34 -10.72; Ru -2.11 2.34 -10.72; Ru 4.22 2.37 10.16; Ru -4.22 2.37 10.16; Ru 2.11 -2.83 -10.72; Ru -2.11 -2.83 -10.72; Al 0.00 4.94 10.17; Ru 2.11 0.66 11.35; Ru -2.11 0.66 11.35; Al 2.11 -1.92 11.35; Al -2.11 -1.92 11.35; Al 2.11 3.25 11.34; Al -2.11 3.25 11.34; Ru 0.00 0.72 -11.98; Al 0.00 -1.84 -11.98; Al 6.33 -0.22 -10.62; Al -6.33 -0.22 -10.62; Al 0.00 3.32 -11.98; Al 0.00 1.47 12.57; Ru 0.00 -1.12 12.63; Ru 4.22 0.72 -11.98; Ru -4.22 0.72 -11.98; Ru 0.00 -4.44 -11.98; Al 4.22 -1.84 -11.98; Al -4.22 -1.84 -11.98; Ru 6.33 0.66 11.35; Ru -6.33 0.66 11.35; Al 0.00 -3.70 12.57; Ru 0.00 4.05 12.63; Al 4.22 1.47 12.57; Al -4.22 1.47 12.57; Ru 4.22 -1.12 12.63; Ru -4.22 -1.12 12.63; Al 2.11 -0.22 -13.34; Al -2.11 -0.22 -13.34; Ru 2.11 2.34 -13.24; Ru -2.11 2.34 -13.24; Ru 2.11 -2.83 -13.24; Ru -2.11 -2.83 -13.24; Al 6.33 -0.22 -13.34; Al -6.33 -0.22 -13.34"}, "notes_on_the_results": {"doubts": ["In r²SCAN, at the boundary, the cell without the guest is magnetic, which may be an artefact."]}, "run_times": ["relaxations with the learned potential PET-MAD, which propose the guest's sites, 3 runs (128 to 176 atoms): 73 to 244 s each on 16 vCPUs (AMD EPYC).", "r²SCAN relaxation, 7 runs (128 to 176 atoms): 93 to 494 s each on 8 vCPUs (AMD EPYC, Intel Xeon).", "r²SCAN single point, with a search for lower electronic states, in the DFT code (128 atoms): 162 s on 16 vCPUs (AMD EPYC).", "r²SCAN single point, with a search for lower electronic states, in the DFT code, 7 runs (128 to 176 atoms): 29 to 124 s each on one H200.", "PBEsol stresses of the perfect crystal, for its lattice, in the DFT code (2 atoms): 5 s on 16 vCPUs (AMD EPYC).", "PBEsol single point, with a search for lower electronic states, in the DFT code, 5 runs (128 to 176 atoms): 21 to 35 s each on one H100.", "RPBE stresses of the perfect crystal, for its lattice, in the DFT code (2 atoms): 5 s on 16 vCPUs (AMD EPYC).", "RPBE single point, with a search for lower electronic states, in the DFT code, 4 runs (128 to 176 atoms): 20 to 33 s each on one H200.", "RPBE single point, with a search for lower electronic states, in the DFT code, 2 runs (128 to 176 atoms): 21 to 31 s each on one H100.", "r²SCAN single point, with a search for lower electronic states, in the DFT code (176 atoms): 123 s on one H100.", "PBEsol single point, with a search for lower electronic states, in the DFT code (176 atoms): 26 s on one H200.", "r²SCAN relaxation, 5 runs (176 atoms): 25 to 43 s each on one H200."]}